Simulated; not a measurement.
{"formula": "SiAs2", "space_group": "Pbam", "property": "quasiparticle band gap", "method": {"name": "G₀W₀ from r²SCAN, without phonons or spin–orbit coupling, but for the values that name the coupling", "program": "dft", "known_error": "In our tests on 44 semiconductors without heavy atoms, none an oxide, G₀W₀ from r²SCAN missed the measured band gap by 0.15 eV on average, and was more often too wide."}, "notes": ["Those differ slightly, which adds to the error of any difference between the runs, and can by itself fail a check.", "For the gap with spin–orbit coupling, each band edge is moved as the coupling moves it in r²SCAN.", "The DFT code gives the quasiparticle levels, and our own scripts extrapolate them in plane waves and k-points and interpolate them onto a denser mesh of k-points.", "Coordinates of k are in the reciprocal axes of the conventional cell."], "values": {"band_gap_eV": 1.7, "gap_type": "indirect", "valence_top_at": "Γ", "conduction_bottom_at": "near k = (0.36, 0, 0)", "least_direct_gap_eV": 1.82, "least_direct_gap_at": "Γ", "numerical_error_eV": 0.05, "quasiparticle_weight_at_valence_top": 0.77, "quasiparticle_weight_at_conduction_bottom": 0.78, "gap_between_the_same_states_in_r²SCAN_eV": 1.19, "gap_between_the_same_states_with_bare_exchange_eV": 6.2, "band_gap_with_spin_orbit_eV": 1.7, "least_direct_gap_with_spin_orbit_eV": 1.82}, "structure": {"cell": {"a": 10.171, "b": 15.047, "c": 3.65}, "sites": [["Si", "4g", 0.0918, 0.1462, 0], ["Si", "4h", 0.1897, 0.7641, 0.5], ["As", "4g", 0.1671, 0.2942, 0], ["As", "4g", 0.2277, 0.5449, 0], ["As", "4h", 0.0472, 0.8896, 0.5], ["As", "4h", 0.0983, 0.6141, 0.5]], "relaxed_in": "r²SCAN+rVV10", "starting_structure": "a calculated one from the Materials Project"}, "ground_state": {"method": "r²SCAN+rVV10", "program": "dft", "energy_above_hull_meV_per_atom": 0, "band_gap_eV": 1.17, "magnetic_order": "none"}, "notes_on_the_results": {"notes": ["G₀W₀ starts from r²SCAN without rVV10, whose gap on this structure is 1.19 eV.", "At their nearest, the two edges' k-points lie 0.22 Å⁻¹ apart.", "On 12 k-points, with the screening and the empty bands cut off at 100 eV, G₀W₀'s gap is an unconverged 1.60 eV. Extrapolating the mesh, from 6 and 12 points, changes that by 0.00 eV. Extrapolating the basis, by runs with harder PAW files and cutoffs of up to 260 eV on a coarser mesh, and by a remainder that is fitted to higher cutoffs in small cells, changes it by +0.10 eV. The numerical error is about ±0.05 eV, mostly from the basis.", "Spin–orbit coupling changes r²SCAN's gap by under 0.02 eV."]}, "run_times": {"this_property": ["G₀W₀@r²SCAN quasiparticle energies with their ground state, 2 runs (24 atoms, 1,404 bands, 100 eV screening cutoff): 76 s (6 k-points) and 89 s (12 k-points) on 16 vCPUs.", "G₀W₀@r²SCAN quasiparticle energies with their ground state (24 atoms, 3 k-points, 1,404 bands, 100 eV screening cutoff): 31 s on 4 vCPUs (AMD EPYC).", "G₀W₀@r²SCAN quasiparticle energies with their ground state, 2 runs (24 atoms, 3 k-points): 3.4 min (1,501 bands, 105 eV screening cutoff) and 9.5 min (2,824 bands, 165 eV screening cutoff) on 16 vCPUs (AMD EPYC).", "G₀W₀@r²SCAN quasiparticle energies with their ground state (24 atoms, 3 k-points, 5,453 bands, 260 eV screening cutoff): 19 min on 60 vCPUs (AMD EPYC).", "r²SCAN+rVV10 single point with band energies (24 atoms, 20 k-points, bands at 5 k-points): 3 s on one H100 GPU.", "r²SCAN single point (24 atoms, 20 k-points): 8 s on 16 vCPUs (AMD EPYC).", "r²SCAN single point (24 atoms, 72 k-points): 31 s on 4 vCPUs (Intel Xeon 6975P-C).", "r²SCAN single point with band energies, 3 runs (24 atoms, 20 k-points): from 23 s (bands at 15 k-points) to 31 s (bands at 7 k-points) on 4 vCPUs, summing to 84 s.", "r²SCAN+SOC single point with band energies (24 atoms, 20 k-points, with a search for the band edges over many further k-points): 34 s on 16 vCPUs (AMD EPYC).", "r²SCAN single point with band energies (24 atoms, 20 k-points, bands at 2 k-points): 5 s on 16 vCPUs (AMD EPYC).", "r²SCAN+rVV10 single point with band energies (24 atoms, 20 k-points, bands at 2 k-points): 22 s on 4 vCPUs (Intel Xeon Platinum 8124M).", "Together these used 23 vCPU-hours and 3 s of an H100."]}}